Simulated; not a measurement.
{"formula": "MoSeS", "space_group": "P-6m2", "property": "point defect", "of": {"defect": "Se vacancy"}, "method": {"name": "DD-RSH-CAM supercell at one k-point, with the atoms held where r²SCAN+rVV10 left them after a search in PBEsol, and corrected for its size", "program": "VASP 6.6.1, with our DFT code for the band gap and the permittivities, and pydefect 0.10.1 for the correction", "known_error": "Seven anion vacancies' levels were 0.2 eV from measured ones on average."}, "notes": ["Charges from +2 to −2 were calculated, in a supercell of 54 atoms whose images lie 9.7 Å apart. There, at one mean-value k-point, away from Γ, VASP relaxed nine defect structures with PBEsol, and then, with r²SCAN+rVV10, the best at each charge that the defect held. A relaxation stops, often at its first step in the second functional, once it is predicted to gain under 4 meV more in the first or 8 meV in the second, and that gain is counted. One that runs out of steps may have up to 50 meV left. The size correction (after Kumagai and Oba) uses a static permittivity of 6.4 to 15.8 by axis."], "caution": "The crystal's structure or ground state is in some doubt; see the notes after the results.", "structure": {"cell": {"a": 3.237, "c": 12.766}, "sites": [["Mo", "1a", 0, 0, 0], ["Mo", "1d", "1/3", "2/3", 0.5], ["Se", "2g", 0, 0, 0.3683], ["S", "2h", "1/3", "2/3", 0.1204]], "relaxed_in": "r²SCAN+rVV10", "starting_structure": "a calculated one from the Alexandria database"}, "values": {"host_band_gap_eV": 1.01, "stable_charges": [0], "transition_levels": []}, "ground_state": {"method": "r²SCAN+rVV10", "program": "our DFT code", "energy_above_hull_meV_per_atom": 13, "magnetic_order": "none"}, "notes_on_the_results": {"notes": ["VASP then ran DD-RSH-CAM on two of the defect's structures and on the perfect cell, with the atoms held. Those are the states that were stable in r²SCAN or might become so, and the hybrid hasn't tested any other charge. The valence-band top is the perfect cell's highest level, moved by r²SCAN's step from its k-point to the true top, and the gap of 1.0 eV is DD-RSH-CAM's by our DFT code. DD-RSH-CAM's share of exact exchange falls from 100% at short range to 8% at long range, which is the inverse of the crystal's electronic permittivity, and is half way between at 0.4 Å. Where a band edge is made of d levels whose shell isn't full, DD-RSH-CAM's gap can be far too wide: by 1 to 3 eV in the monoxides from MnO to NiO (Liu et al., 2020, J. Phys.: Condens. Matter 32, 015502). In our tests it is 0.7 eV too wide in TiO₂, whose shell is empty, and in LiCoO₂, whose cobalt has no moment, it is 6.5 eV where HSE06 gives 4.2.", "The defect is neutral at every Fermi level, with no level found in the gap. No positive state was found to be stable in the gap. No negative state was found to be stable in the gap (though the crossing (0/−1) lies only 0.22 eV inside the conduction band).", "Counting from the valence-band top, the study from r²SCAN+rVV10's energies, in HSE06's gap of 1.0 eV, has no level in the gap.", "At a charge of 0, its 3 nearest Mo (at first 2.51 Å away) move about 0.05 Å inwards.", "The remaining notes are on the crystal's structure and ground state.", "At its size, the gap in r²SCAN+rVV10 is typically 20 to 40% too narrow, by our tests, and can be under half the real one."]}, "run_times": {"this_property": ["Our DFT code, r²SCAN DFPT permittivity and Born charges with their ground state (6 atoms, 300 k-points, further k-points of its own for the field's response): 13 s on 16 vCPUs (AMD EPYC).", "Our DFT code, RPA@r²SCAN dielectric matrix at one q-point with its ground state (6 atoms, 9 k-points, 1,040 empty bands, 150 eV screening cutoff): 27 s on 16 vCPUs (AMD EPYC).", "Our DFT code, DD-RSH-CAM single point, 2 runs (6 atoms, 243 k-points): 34 to 37 s each on 16 vCPUs (AMD EPYC).", "Our DFT code, DD-RSH-CAM's screened stand-in single point with band energies (6 atoms, 243 k-points, bands at 2 k-points): 52 s on 16 vCPUs (AMD EPYC).", "Our DFT code, r²SCAN single point, 2 runs (6 atoms): 5 s (98 k-points) and 7 s (432 k-points) on 4 vCPUs (AMD EPYC).", "Our DFT code, r²SCAN single point with band energies, 3 runs (6 atoms): from 6 s (300 k-points, bands at 13 k-points) to 13 s (300 k-points, bands at 124 k-points) on 4 vCPUs (AMD EPYC), summing to 30 s.", "Our DFT code, HSE06 single point with band energies (6 atoms, 243 k-points, bands at 2 k-points): 40 s on 16 vCPUs (AMD EPYC).", "Our DFT code, HSE06 single point (6 atoms, 243 k-points): 28 s on 16 vCPUs (AMD EPYC).", "Our DFT code, r²SCAN DFPT Γ-point phonons, permittivity and Born charges with their ground state (6 atoms, 300 k-points, further k-points of its own for the field's response): 24 s on 16 vCPUs (AMD EPYC).", "pydefect, finite-size charge corrections, 10 runs: 2 s each on 4 vCPUs, summing to 20 s.", "Its runs, timed or not, include those on the perfect crystal, and the semilocal search for the defect's structures."]}}